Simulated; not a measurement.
{"material": "amorphous Ti₇₀B₃₀", "nominal_atomic_percent": {"B": 30.0, "Ti": 70.0}, "how_its_cells_were_made": "The learned potential PET-MAD-S 1.6 cooled 6 melts of about 100 atoms (starting temperature 2700 to 3000 K) at 74 to 81 K/ps, with its pressure corrected to DFT's, to 45% of their starting temperature, and then to 300 K in a few ps. VASP, in r²SCAN at one k-point, without spin, then relaxed each glass's atoms and volume at 0 K. So fast a quench leaves more disorder than a real glass has, and the composition may really crystallise or unmix.", "cell": "Number 3 of 6. One cell's values scatter about the glass's.", "atoms_in_the_cell": {"B": 30, "Ti": 70}, "structure": {"method": "A learned potential's quench, relaxed in r²SCAN by VASP.", "cubic_cell_side_angstrom": 11.077, "positions_angstrom": {"B": [[8.16, 1.77, 1.4], [9.96, 6.1, 8.55], [7.5, 7.3, 10.9], [9.2, 4.6, 8.94], [2.87, 8.72, 8.89], [1.04, 10.47, 0.77], [5.19, 0.32, 1.22], [10.87, 9.33, 1.06], [9.59, 9.77, 8.18], [4.42, 9.76, 6.39], [10.54, 9.23, 2.84], [10.21, 9.8, 6.51], [5.31, 2.48, 3.36], [1.55, 0.94, 1.3], [1.81, 3.57, 6.25], [3.57, 9.95, 7.94], [7.02, 5.51, 4.03], [5.88, 7.53, 10.18], [0.39, 10.82, 5.88], [8.91, 1.37, 10.98], [3.07, 6.22, 3.15], [2.56, 4.46, 3.22], [2.51, 7.24, 4.45], [3.47, 0.85, 8.12], [3.0, 2.24, 9.13], [0.12, 4.91, 1.32], [10.76, 4.07, 4.4], [1.4, 4.04, 4.59], [6.48, 8.53, 0.46], [8.98, 5.44, 7.29]], "Ti": [[3.18, 5.22, 5.39], [5.6, 3.42, 9.04], [7.76, 1.51, 5.65], [0.31, 5.18, 10.07], [5.55, 0.04, 7.88], [9.5, 7.72, 6.98], [5.01, 6.99, 4.3], [7.49, 9.08, 9.35], [3.5, 9.31, 4.23], [1.42, 2.72, 10.81], [9.74, 3.25, 1.0], [8.89, 5.65, 0.04], [4.42, 7.35, 1.27], [3.76, 6.72, 9.7], [0.41, 1.99, 5.19], [8.91, 7.77, 4.11], [7.7, 3.49, 7.56], [10.14, 2.47, 9.45], [1.82, 8.32, 2.38], [1.14, 6.99, 8.4], [5.46, 8.24, 7.83], [3.25, 10.31, 1.16], [6.26, 9.29, 5.01], [9.36, 5.21, 2.88], [5.25, 0.86, 5.3], [9.97, 8.03, 9.9], [7.22, 11.03, 0.33], [1.33, 1.77, 7.73], [4.73, 9.49, 10.25], [4.69, 1.21, 10.24], [7.86, 9.99, 6.72], [2.21, 0.02, 9.79], [0.86, 2.97, 2.6], [10.66, 7.08, 1.44], [4.01, 2.75, 7.02], [10.18, 0.49, 1.66], [0.81, 5.93, 3.47], [0.67, 8.61, 5.03], [7.35, 3.71, 2.63], [7.03, 0.72, 3.09], [7.11, 6.57, 6.1], [8.59, 8.97, 1.47], [2.31, 4.44, 8.3], [5.73, 9.45, 2.38], [1.18, 10.98, 3.41], [8.71, 4.43, 5.29], [9.88, 0.87, 7.14], [5.9, 2.43, 1.08], [7.39, 6.15, 8.85], [3.97, 0.52, 3.18], [10.35, 10.78, 10.13], [2.67, 0.06, 6.06], [9.5, 10.59, 4.45], [3.23, 2.63, 4.5], [4.89, 5.55, 7.52], [0.87, 9.54, 7.9], [7.93, 0.83, 8.87], [0.34, 5.77, 5.95], [2.26, 5.5, 1.07], [3.1, 7.89, 6.62], [4.8, 4.72, 2.74], [9.39, 2.28, 3.56], [5.87, 3.9, 5.24], [10.66, 3.84, 7.28], [3.78, 3.94, 10.57], [3.35, 2.43, 1.63], [6.02, 5.37, 0.14], [7.01, 6.85, 2.18], [7.74, 3.28, 10.31], [1.6, 8.45, 10.74]]}}, "density": {"method": "The volume that VASP's r²SCAN gave after the learned potential's quench.", "known_error": "Against 31 measured amorphous metals it was 3% high on average, and its root-mean-square error in a change was 9%.", "g_per_cm3": 4.49}, "resistivity": {"method": "Calculated by the Kubo–Greenwood formula, in r²SCAN without spin, by our plane-wave PAW DFT code, at 500 eV on a shifted 3×3×3 mesh. The formula's delta function is broadened to a half-width of 0.1 eV at 1/e of its height. The conductivity is averaged over the axes. The structure is VASP's relaxed one, with no thermal motion, so the temperature enters only by the Fermi function. Spin–orbit coupling, localisation beyond the cell, and a real sample's impurities, voids and surfaces are left out.", "known_error": "It narrowly missed our bar on 93 measured amorphous metals with under 40% of Mn, Fe and Co. It was about 10% low on average, and the root-mean-square error of the logarithm was 26% (32% among films), against 53% for one constant. By a split made afterwards, the 71 that are based on transition metals give 21% against 28%, with 83% of clearly different pairs in the right order, where our bar is 85%. All ten that measure over 300 µΩ cm came out at 0.4 to 0.7 of that. Only one of the 93 held nitrogen, and none was a boride or phosphide of an early transition metal.", "at_300_k_microohm_cm": 207.0, "at_other_broadenings_microohm_cm": {"0.05 eV": 205.0, "0.2 eV": 198.0, "0.4 eV": 186.0}, "notes_on_the_results": {"cautions": ["The ten checked alloys that were calculated at over 200 µΩ cm came out at 0.5 to 1.4 of their measured values, and mostly too low."]}}, "density_of_states": {"method": "Our sums over the same levels, in r²SCAN without spin, by our plane-wave PAW DFT code, each broadened by exp(−x²/s²) with s = 0.15 eV, and counting both spins.", "known_error": "It wasn't checked against measurements. A measured Sommerfeld coefficient is larger than the bare one, by the electrons' coupling to vibrations and spins.", "at_the_fermi_level_per_ev_and_atom": 0.84}, "run_times": ["r²SCAN ground state and Kubo–Greenwood sums in our DFT code (100 atoms): 164 s on 16 vCPUs (AMD EPYC)."]}